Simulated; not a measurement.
{"subject": "Diffusion of one V adatom on Si(111), with one H on each top Si atom", "series": ["Adatoms on Si(111), with one H on each top Si atom, in which the adatom changes"], "substrate": "The cell has H₁₈Si₅₄ and one adatom, in 11.53 × 11.53 Å at 120°, and is 25.5 Å high. The slab was cut from the bulk crystal, with 3 bilayers and an H-capped back. The lowest bilayer and its H are held. Its lattice constants are r²SCAN+rVV10's. The clean slab was relaxed in each semilocal method, also from one random shake, which found nothing lower by over 0.02 eV.", "method": {"r²SCAN+rVV10": "Plane-wave PAW in the DFT code, with a cutoff of 510 eV (the middle of a smooth one), 2 × 2 k-points centred on Γ, Gaussian smearing of 0.01 eV extrapolated to zero, and a dipole correction. Spin is collinear, with a free moment. Each site and saddle is converged to 0.03 eV/Å on DFT's own forces, and each saddle's DFT curvature along its path is negative or nearly zero, unless a doubt says otherwise. Forces had an SCF tolerance of 1e-6 eV an atom, which is looser than the default. Each energy had the default, and the program's search for lower electronic states.", "rev-vdW-DF2": "Converged in the same way in the same cell, with a cutoff of 510 eV. Its points began at r²SCAN+rVV10's, and it had no search of its own for other sites or paths.", "PBEsol": "Converged in the same way in the same cell, with a cutoff of 510 eV. Its points began at r²SCAN+rVV10's, and it had no search of its own for other sites or paths.", "HSE06+D3(BJ)": "Single points on r²SCAN+rVV10's structures, at 510 eV, with the search for lower electronic states. D3 has its published weights, under which its coefficients can jump along a path, so the barriers are HSE06's without it. Only each route's highest saddle was repeated.", "search": "The learned potential PET-OMat-S v1.0.0, corrected to this case's 440 r²SCAN+rVV10 points, proposed the structures. From 8 unlike places it found 16 sites and traced 200 paths between sites. Exchange with the surface's atoms isn't covered. Every energy here is DFT's, but which sites a saddle joins, and the stability of each point in other directions, rest on that corrected potential. Two uncorrected potentials also relaxed starts on and between the surface's caps. DFT tried 2 proposals of theirs, which gave no site under the lowest until then. Routes that stop at a minimum beneath the surface weren't sought.", "left_out": "The energies have no zero-point or thermal part, and no spin–orbit coupling. The cell is neutral, and the surface has no defects but those named."}, "known_errors": ["Against 87 measured barriers on flat faces, mostly of metals, r²SCAN+rVV10's median error is 26% (0.08 eV), more often too high than too low, which misses our mark of 20%. Between cases that share an adatom or a substrate and differ by over 0.1 eV, it has the right order in 169 of 186 pairs, with a mean error of 47% of the mean difference. The measurements have errors too, and those of different laboratories sometimes differ severalfold. Only 9 of them aren't on metals (Ge(001), Si(001), TiO2(110), graphene), and there the median error is 31% (0.09 eV), or 26% in PBEsol.", "Against 26 measured adsorption energies of metal atoms, nearly all on metals, r²SCAN+rVV10's median error is 26% (0.53 eV; always guessing the measured median gives 15%), and it binds too strongly in 21. That misses our mark of 10%.", "A harder search from other starts, begun on another potential, was made for 19 random cases of this sort (4 slower ones, on the less symmetric faces above all, had not ended, and may do worse). It changed 1 of 18 barriers by over 0.03 eV (+0.12 eV), and 3 more had a value in only one of the searches. Rearranged structures are only met by chance, and it met one over 0.1 eV below the usual search's lowest in 4 of those cases. In one its lowest site was 0.1 eV (3%) lower.", "Thicker or wider slabs of this sort weren't tried with an adatom."], "meanings": "An adsorption energy is from the clean slab and the free atom, and is negative where the atom binds. A barrier for hopping is the highest saddle on the lowest route that was found from the adatom's lowest site to a copy of it, less that site's energy. A structure counts as rearranged, and not as a site, if an atom of the slab has left its place, or if the adatom lies over 2 Å below where it would touch the slab from above (by covalent radii). Hydrogen isn't counted in that height, and at a site the hydrogens may have turned, and one may have left its atom, by up to 4.2 Å.", "doubts": ["Some of these results are doubtful; see the notes after them."], "energies_eV": {"barrier for hopping, in the easiest direction": {"r²SCAN+rVV10": 0.364, "rev-vdW-DF2": 0.443, "PBEsol": 0.632, "HSE06": 0.284}, "adsorption energy": {"r²SCAN+rVV10": -2.218, "rev-vdW-DF2": -2.472, "PBEsol": -3.159, "HSE06+D3(BJ)": -1.947}, "adsorption energy in the rearranged structure": {"r²SCAN+rVV10": -2.325}}, "agreement_between_methods": ["The barrier for hopping spans 0.348 eV among these 4 methods, or 81% of their mean size.", "The adsorption energy spans 1.212 eV among these 4 methods, or 49% of their mean size.", "They agree on the sign of each energy that more than one of them gives."], "routes_in_r²SCAN+rVV10": {"barrier for hopping, in the easiest direction": "Routes of this height span the whole plane. On the corrected potential one of them has 7 moves, of 0.1, 0.0, 0.2, 2.2, 2.2, 0.2 and 0.1 Å, and advances by (1.9, 3.3) Å. A move of under 0.3 Å is the surface's own rearrangement, such as a dimer's flip."}, "sites_and_saddles_in_r²SCAN+rVV10": {"lowest site": {"nearest_neighbours_A": "1 H at 1.82, 1 H at 2.00, 1 Si at 2.41, 1 Si at 2.44, 1 Si at 2.46, 1 Si at 2.52, 1 Si at 2.67, 1 Si at 2.72", "height_over_the_clean_slab's_outermost_atom_A": -0.85, "most_displaced_atom_of_the_slab": "H, by 3.46 Å, with its neighbours 1 Si at 1.62, 1 V at 1.82 Å", "adatom's_Hirshfeld_moment_muB": 2.33, "cell's_moment_muB": 3.0, "highest_filled_and_lowest_empty_level_at_the_sampled_k_points_from_the_vacuum_eV": {"r²SCAN+rVV10": [-4.67, -3.85], "HSE06+D3(BJ)": [-4.89, -3.56]}, "atoms_around_the_adatom_A": "V 0.00 0.00 0.00; H 0.13 -1.53 0.97; H 1.59 1.02 0.66; Si -2.03 1.25 -0.35; Si 1.92 1.21 -0.88; Si -0.58 -2.38 -0.20; Si 1.76 -1.05 -1.47; Si -2.08 -0.94 -1.39; Si -0.13 2.29 -1.46; H -1.51 -3.01 0.81"}, "saddle of the hop": {"energy_over_the_lowest_site_eV": 0.364, "nearest_neighbours_A": "2 H at 1.92, 2 Si at 2.52, 1 Si at 2.59", "height_over_the_clean_slab's_outermost_atom_A": -0.05, "most_displaced_atom_of_the_slab": "Si, by 0.13 Å", "adatom's_Hirshfeld_moment_muB": 3.62, "cell's_moment_muB": 5.0, "highest_filled_and_lowest_empty_level_at_the_sampled_k_points_from_the_vacuum_eV": {"r²SCAN+rVV10": [-3.7, -3.44], "HSE06+D3(BJ)": [-3.66, -3.27]}, "adatom's_rough_share_of_the_motion_along_the_path": 0.88, "atoms_around_the_adatom_A": "V 0.00 0.00 0.00; H 1.92 0.15 0.01; H -1.92 0.15 0.01; Si 1.96 0.21 -1.57; Si -1.96 0.21 -1.57; Si 0.00 1.35 -2.20; H 0.00 -3.06 0.06; Si 0.00 -3.06 -1.44; H 0.00 3.56 0.05; Si 1.94 -2.02 -2.24; Si -1.94 -2.02 -2.24; Si 0.00 3.56 -1.45"}, "other site 1": {"energy_over_the_lowest_site_eV": 0.092, "nearest_neighbours_A": "1 H at 2.03, 1 H at 2.14, 1 Si at 2.40, 1 Si at 2.46, 1 Si at 2.47, 1 Si at 2.51, 1 Si at 2.70, 1 Si at 2.77", "height_over_the_clean_slab's_outermost_atom_A": -0.84, "most_displaced_atom_of_the_slab": "H, by 1.76 Å, with its neighbours 1 Si at 1.52 Å", "adatom's_Hirshfeld_moment_muB": 2.46, "cell's_moment_muB": 3.0, "highest_filled_and_lowest_empty_level_at_the_sampled_k_points_from_the_vacuum_eV": {"r²SCAN+rVV10": [-4.57, -3.74]}, "atoms_around_the_adatom_A": "V 0.00 0.00 0.00; H 1.60 1.05 0.66; H -1.71 1.06 0.75; Si -0.51 -2.34 -0.03; Si 1.96 1.21 -0.87; Si -2.02 1.20 -0.78; Si 1.76 -1.03 -1.46; Si -2.02 -1.07 -1.43; Si -0.05 2.33 -1.49; H -1.60 -2.99 0.81"}, "other site 2": {"energy_over_the_lowest_site_eV": 0.099, "nearest_neighbours_A": "1 H at 2.02, 2 H at 2.03, 2 Si at 2.47, 1 Si at 2.48, 2 Si at 2.77, 1 Si at 2.79", "height_over_the_clean_slab's_outermost_atom_A": -0.67, "most_displaced_atom_of_the_slab": "H, by 0.30 Å", "adatom's_Bader_charge_e": 0.91, "adatom's_Hirshfeld_moment_muB": 3.06, "cell's_moment_muB": 4.5, "atoms_around_the_adatom_A": "V 0.00 0.00 0.00; H -0.01 -1.94 0.57; H -1.69 0.96 0.57; H 1.69 0.97 0.58; Si 1.97 1.14 -0.97; Si -1.98 1.12 -0.97; Si -0.01 -2.28 -0.97; Si -0.01 2.23 -1.64; Si 1.93 -1.12 -1.64; Si -1.95 -1.13 -1.65"}, "other site 3": {"energy_over_the_lowest_site_eV": 0.131, "nearest_neighbours_A": "1 H at 1.68, 1 H at 1.93, 1 H at 2.07, 1 Si at 2.58, 1 Si at 2.61, 1 Si at 2.78, 1 Si at 2.85", "height_over_the_clean_slab's_outermost_atom_A": 0.17, "most_displaced_atom_of_the_slab": "H, by 2.56 Å, with its neighbours 1 V at 1.68 Å", "adatom's_Hirshfeld_moment_muB": 2.54, "cell's_moment_muB": 3.0, "highest_filled_and_lowest_empty_level_at_the_sampled_k_points_from_the_vacuum_eV": {"r²SCAN+rVV10": [-4.79, -3.92]}, "atoms_around_the_adatom_A": "V 0.00 0.00 0.00; H -0.11 -0.92 1.40; H -1.64 -0.98 -0.24; H 0.03 2.06 -0.23; Si 1.85 -1.03 -1.46; Si 0.07 0.00 -2.61; Si -1.87 -1.02 -1.78; Si 0.00 2.23 -1.77"}, "rearranged structure": {"energy_over_the_lowest_site_eV": -0.106, "nearest_neighbours_A": "1 H at 1.75, 1 H at 1.76, 1 H at 1.84, 1 Si at 2.36, 2 Si at 2.37, 1 Si at 2.73, 2 Si at 2.76", "height_over_the_clean_slab's_outermost_atom_A": -0.69, "most_displaced_atom_of_the_slab": "H, by 3.46 Å, with its neighbours 1 Si at 1.67, 1 V at 1.84 Å", "adatom's_Bader_charge_e": 0.96, "adatom's_Hirshfeld_moment_muB": 0.91, "cell's_moment_muB": 1.0, "highest_filled_and_lowest_empty_level_at_the_sampled_k_points_from_the_vacuum_eV": {"r²SCAN+rVV10": [-4.47, -3.74]}, "atoms_around_the_adatom_A": "V 0.00 0.00 0.00; H 0.03 0.83 1.54; H 0.02 0.00 1.76; H -0.01 -1.73 0.64; Si 0.00 -2.15 -0.97; Si 1.94 1.16 -0.68; Si -1.95 1.16 -0.68; Si 0.00 2.22 -1.58; Si 1.96 -1.01 -1.66; Si -1.96 -1.01 -1.66"}}, "clean_surface": {"band_edges_on_a_Γ_centred_3x3_mesh_from_the_vacuum_eV": {"r²SCAN+rVV10": [-4.92, -3.63], "HSE06+D3(BJ)": [-5.15, -3.44]}, "the_same_at_the_k_points_of_the_adatom's_runs,_which_can_miss_the_edges": {"r²SCAN+rVV10": [-4.92, -3.63], "HSE06+D3(BJ)": [-5.15, -3.44]}}, "free_atom": {"moment_muB": {"r²SCAN+rVV10": 5.0, "rev-vdW-DF2": 5.0, "PBEsol": 5.0, "HSE06+D3(BJ)": 5.0}, "has_fractional_occupations_in": ["rev-vdW-DF2", "PBEsol"], "note": "Each is that method's lowest state, while the real atom has 3 unpaired electrons (by ASE's table)."}, "notes_on_the_results": {"doubts": ["The search in r²SCAN+rVV10 ended with a site or path that DFT hadn't converged and that might change a barrier.", "The search in r²SCAN+rVV10 stopped at its limit of paths or time, with rival routes untraced, so a barrier may be too high, and the direction that is called the easiest is only the easiest that was found.", "In r²SCAN+rVV10 the routes are those of an earlier round of the search. The last round's corrected potential lost one of them, or put its site or top at a point that DFT hadn't converged, within 0.1 eV.", "The search met a structure in which the atom has gone beneath the surface, or displaced or reacted with its atoms, and which is 0.11 eV lower in r²SCAN+rVV10. So any barriers are those of a metastable adatom, and the barrier to that structure, which wasn't calculated, may be lower.", "In r²SCAN+rVV10 a path between sites that is lower than the hop leads down into a rearranged structure, on the corrected potential. It wasn't counted as a hop, so the atom may well sink or react before it hops, and no rates are given.", "At the lowest site one Si–H bond has gone from 1.50 to 3.76 Å, with that H 1.82 Å from the adatom. So the adsorption energy includes a partial or whole reaction with the surface, and a hop may break and remake such bonds. Routes on which the atom carries that H away weren't counted, and may be far easier.", "In r²SCAN+rVV10 the other site 2 has partly filled or nearly touching levels, so the energy and moment there may depend on the cell and the k-mesh, and no polaron was sought.", "In r²SCAN+rVV10, rev-vdW-DF2, PBEsol and HSE06+D3(BJ) the spin differs between a site and its saddle. The barrier assumes that it changes freely, and a crossing of the two states elsewhere on the path could lie higher."]}, "run_times": ["r²SCAN+rVV10 relaxation of a clean slab (72 atoms): 49 s on 16 vCPUs (AMD EPYC).", "search for sites and paths on the learned potential PET-OMat-S v1.0.0 (73 atoms): 807 s on 8 vCPUs (AMD EPYC).", "r²SCAN+rVV10 single points that steer the search in the DFT code, 101 runs (73 atoms): 11 to 51 s each on one H100.", "search for sites and paths on the learned potential PET-OMat-S v1.0.0, corrected to the DFT points so far, 14 runs (73 atoms): 1,020 to 14,254 s each on 16 vCPUs (AMD EPYC, Intel Xeon).", "r²SCAN+rVV10 points that settle a minimum, and its search for lower states, in the DFT code, 15 runs (73 atoms): 31 to 76 s each on one H100.", "r²SCAN+rVV10 points that settle a saddle, and its search for lower states, in the DFT code, 24 runs (73 atoms): 28 to 133 s each on one H100.", "search for sites between the caps, on the learned potential PET-OMat-S v1.0.0 (73 atoms): 37 s on 16 vCPUs (Intel Xeon).", "search for sites between the caps, on the learned potential PET-MAD-S v1.6.0 (73 atoms): 44 s on 16 vCPUs (Intel Xeon).", "r²SCAN+rVV10 single point of a clean slab, with the search for lower states, in the DFT code (72 atoms): 60 s on 16 vCPUs (AMD EPYC).", "r²SCAN+rVV10 states of a free atom in the DFT code (1 atoms): 96 s on 8 vCPUs (AMD EPYC).", "r²SCAN+rVV10 single point of a clean slab, for its band edges, in the DFT code (72 atoms): 6 s on one H200.", "r²SCAN+rVV10 single points for the adatom's vibrations in the DFT code, 2 runs (73 atoms): 21 to 28 s each on one H100.", "rev-vdW-DF2 relaxation of a clean slab, 2 runs (72 atoms): 23 to 64 s each on 16 vCPUs (AMD EPYC).", "rev-vdW-DF2 single point of a clean slab, with the search for lower states, in the DFT code (72 atoms): 39 s on 16 vCPUs (AMD EPYC).", "rev-vdW-DF2 states of a free atom in the DFT code (1 atoms): 82 s on 8 vCPUs (AMD EPYC).", "rev-vdW-DF2 points that settle a saddle, and its search for lower states, in the DFT code, 2 runs (73 atoms): 26 to 56 s each on one H100.", "rev-vdW-DF2 points that settle a minimum, and its search for lower states, in the DFT code, 3 runs (73 atoms): 25 to 27 s each on one H100.", "PBEsol relaxation of a clean slab, 2 runs (72 atoms): 12 to 44 s each on 16 vCPUs (AMD EPYC).", "PBEsol single point of a clean slab, with the search for lower states, in the DFT code (72 atoms): 54 s on 16 vCPUs (AMD EPYC).", "PBEsol states of a free atom in the DFT code (1 atoms): 27 s on 8 vCPUs (AMD EPYC).", "PBEsol points that settle a saddle, and its search for lower states, in the DFT code, 2 runs (73 atoms): 46 to 60 s each on one H100.", "PBEsol points that settle a minimum, and its search for lower states, in the DFT code, 3 runs (73 atoms): 23 to 28 s each on one H100.", "HSE06+D3(BJ) single point of a clean slab, with the search for lower states, in the DFT code (72 atoms): 23 s on one H100.", "HSE06+D3(BJ) states of a free atom in the DFT code (1 atoms): 191 s on 8 vCPUs (Intel Xeon).", "HSE06+D3(BJ) single point of a clean slab, for its band edges, in the DFT code (72 atoms): 10 s on one H100.", "HSE06+D3(BJ) single points, with the search for lower states, in the DFT code (73 atoms): 50 s on one H100."]}